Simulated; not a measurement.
{"formula": "Co3S4", "space_group": "Fd-3m", "property": "relaxed structure and ground state", "method": {"name": "LDA", "program": "dft", "in_general": "The crystal is relaxed with density functional theory in a plane-wave PAW code, using LDA, the local density approximation, with spin. DFT starts from a learned potential's guess (PET-MAD or PET-OMat) where that lies near the starting structure, and from the starting structure too where the guess goes far. A few collinear magnetic orders are tried wherever a moment survives, and the relaxation keeps the starting symmetry unless such an order lowers it. All this is at 0 K, for perfectly ordered crystals, without zero-point energy, spin–orbit coupling, a Hubbard U or long-range dispersion forces.", "caveats": ["Its PAW files were made for PBE, and in tests two programs' LDA formation energies typically differed by 0.01 eV per atom, and by 0.02 in oxides."]}, "values": {"volume_Å3_per_atom": 13.31, "density_g_per_cm3": 5.43, "formation_energy_eV_per_atom": -0.654, "band_gap_eV": 0.0, "magnetic_order": "none"}, "structure": {"origin_choice": 2, "cell": {"a": 9.068}, "sites": [["Co", "8a", 0.125, 0.125, 0.125], ["Co", "16d", 0.5, 0.5, 0.5], ["S", "32e", 0.2567, 0.2567, 0.2567]], "relaxed_in": "LDA", "starting_structure": "a measured one from the Crystallography Open Database", "before_relaxation": {"space_group": "Fd-3m", "origin_choice": 2, "cell": {"a": 9.401}, "sites": [["Co", "8a", 0.125, 0.125, 0.125], ["Co", "16d", 0.5, 0.5, 0.5], ["S", "32e", 0.26, 0.26, 0.26]]}}, "measured": ["Measured at an unlisted temperature: a = 9.401 Å (Lundqvist and Westgren, Zeitschrift für anorganische und allgemeine Chemie, 1938; COD 1011005). Cells that old were often given in kX units, and so may be 0.2% too short. The relaxed volume is 10.2% smaller. In the measured cell, the relaxed fractional coordinates put every atom within 0.06 Å of its measured place."], "notes_on_the_results": {"notes": ["Relaxed Co₃S₄: space group Fd-3m, 14 atoms in the primitive cell, 13.31 Å³ per atom, 5.43 g/cm³", "Neighbours: Co1 has 4 S at 2.07 Å [CoS₄ tetrahedron]. Co2 has 6 S at 2.21 Å [CoS₆ octahedron, angles 87 to 93°]. S has 4 Co (1 at 2.07 and 3 at 2.21 Å). The shortest Co–Co distance is 3.21 Å.", "Formation energy: −0.654 eV per atom, from ferromagnetic hcp Co (space group P6_3/mmc) and orthorhombic S₈ (space group Fddd).", "Magnetism: no moments. No lower state came from starting with parallel or opposed spins.", "Band gap (LDA): none, so it is a metal. The density of states at the Fermi level, averaged over about 0.1 eV, is 0.69 per eV per atom."]}, "run_times": {"this_calculation": ["LDA single point, 15 runs: from 5 s (14 atoms, 6×6×6 k-mesh, light settings) to 74 s (28 atoms, 108 k-points, spin-polarised, light settings) on 4 vCPUs, summing to 4.5 min.", "LDA single point, 3 runs (28 atoms, 108 k-points, spin-polarised, light settings): 6 to 11 s each on 16 vCPUs (AMD EPYC), summing to 28 s.", "LDA relaxation (14 atoms, 6×6×6 k-mesh, 4 steps): 6 s on 4 vCPUs (AMD EPYC).", "LDA single point with band energies (14 atoms, 6×6×6 k-mesh, bands at 51 k-points): 12 s on 4 vCPUs (Intel Xeon).", "Together these used 27 vCPU-minutes."]}}